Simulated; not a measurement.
{"formula": "Ba2MgAu3As4", "space_group": "P-4m2", "property": "plasma frequency and Fermi velocity", "method": {"name": "r²SCAN", "program": "The DFT code and BoltzTraP2 26.3.1", "known_error": "In our tests on 28 metals, its plasma frequencies missed the measured ones by 13% in the median and were mostly too high, most of all in the magnets Fe and FeSn, at 1.7 and 2.6 times the measured."}, "notes": ["BoltzTraP2 interpolated the bands from 594 irreducible k-points. The sums over the Fermi surface are at 300 K, without spin–orbit coupling. The plasma frequency is Drude's, unscreened. All electrons are taken to have one mean free path λ, which isn't calculated. Correlations that make electrons heavier are left out."], "values": {"plasma_frequency_eV": 3.74, "rms_fermi_velocity_1e5_m_per_s": 8.18, "resistivity_times_mean_free_path_1e-16_ohm_m2": 30.3, "lowest_plasma_frequency_eV": 0.95, "highest_plasma_frequency_eV": 4.54, "resistivity_times_mean_free_path_along_best_axis_1e-16_ohm_m2": 20.8, "resistivity_times_mean_free_path_along_worst_axis_1e-16_ohm_m2": 341}, "structure": {"cell": {"a": 4.653, "c": 10.845}, "sites": [["Ba", "2g", 0, 0.5, 0.2606], ["Mg", "1a", 0, 0, 0], ["Au", "1b", 0.5, 0.5, 0], ["Au", "2g", 0, 0.5, 0.6181], ["As", "1c", 0.5, 0.5, 0.5], ["As", "1d", 0, 0, 0.5], ["As", "2g", 0, 0.5, 0.8639]], "relaxed_in": "r²SCAN", "starting_structure": "a calculated one from the Alexandria database"}, "ground_state": {"method": "r²SCAN", "program": "dft", "energy_above_hull_meV_per_atom": 66, "magnetic_order": "none"}, "notes_on_the_results": {"notes": ["The plasma frequency is 4.54 eV in the ab plane and 0.95 along c, with a root mean square of 3.74. On their own k-mesh, these sums have 0.19 states per eV and atom at the Fermi level.", "The resistivity times λ is 20.8 × 10⁻¹⁶ Ω m² in the ab plane and 341 along c, with a harmonic mean of 30.3."]}, "run_times": {"this_property": ["r²SCAN single point with band energies (10 atoms, 196 k-points, bands at 40 k-points): 36 s on 4 vCPUs (AMD EPYC).", "r²SCAN single point with band energies, 6 runs (10 atoms, 196 k-points): from 15 s (bands at 98 k-points) to 47 s (bands at 320 k-points) on 16 vCPUs (AMD EPYC), summing to 3.2 min.", "BoltzTraP2, band interpolation and Boltzmann transport, 4 runs (10 atoms, 6 bands): from 3 s (40 irreducible k-points) to 7 s (594 irreducible k-points) on 4 vCPUs (AMD EPYC), summing to 17 s.", "Together these used 56 vCPU-minutes."]}}